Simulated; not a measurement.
{"what": "The passage of one W atom through monolayer 1H-NbS₂ with one S vacancy in the upper face.", "series": ["Metals through monolayer 1H-NbS₂ with one S vacancy in the upper face (the metal changes)", "W through openings in monolayer 1H-NbS₂ (the opening changes)", "W through sheets with one chalcogen vacancy in the upper face (the sheet changes)"], "method": "Plane-wave PAW DFT in our DFT code, with a smooth cutoff about 330 eV, Gaussian smearing of 0.1 eV, a dipole correction and a search for lower electronic states at each minimum and top. Structures, and every value that names no other method, are from rev-vdW-DF2 on a shifted 2×2 k-mesh, at its own lattice constant. The values of r²SCAN+rVV10, RPBE are single points at those structures, and not their own minima or saddles. RPBE has no dispersion. In our tests r²SCAN+rVV10 made cells of this sheet magnetic with no guest, which is probably false and makes that method's values noisy. Each value under energies includes the change that rev-vdW-DF2 gave on a shifted 4×4 k-mesh. The periodic cell is neutral, with one guest, and the sheet free-standing, with no substrate, metal film or field. Energies are static, with no zero-point or thermal terms, and with collinear spin and no spin–orbit coupling.", "search": "The learned potential PET-MAD-S 1.6 proposed the structures: it dropped the atom on up to ten spots of each face (or of one, where they're alike) and put it at 16 random places in the sheet, all within 2.5 Å of the defect's middle, and relaxed 14 ways through, of which 3 had their minima relaxed in DFT. The minima and tops given here were then relaxed in rev-vdW-DF2, with every atom free and the cell fixed, the tops by a climbing elastic band. The atom was also dropped into the widest channel, and straight over the potential's best landing, in rev-vdW-DF2 itself. The path is the lowest over all those hops, which may be joined through copies by symmetry. Hops that looked far lower than the highest weren't climbed. No path was tried on which the atom stays behind in place of one of the sheet's, so a lower route may exist. The landings and the path were chosen on the coarser k-mesh. In choosing the deepest minimum, two more within 0.15 eV of the lowest were also compared on the finer one.", "lab_check": "The barriers are unchecked, as we found no measured one for a metal's passage through a known opening. Against related measurements, mostly on supported sheets or bulk crystals, r²SCAN+rVV10 missed two of our marks. Taking a top under the free atom's energy plus 0.3 eV as passable, it gave 4 of 5 reported outcomes (3 of them inferred with DFT's help), but not the only one that was blocked, Au at bilayer silica. For K on graphene it gave a binding 46% (0.46 eV) stronger, and a height just over 7% lower, than those on graphite, against marks of 25% and 7%. It met our marks on 6 bond lengths in graphene's holes (1.2% off on average; 4 are EXAFS fits of N-doped carbon powders) and on adatoms' sites and magnetism (5 of 6 right, but not Co's site).", "known_errors": "The search can miss a lower path or minimum. A second one, with other random starts and twice the effort, moved 5 of 58 random cases' barriers by over 0.1 eV: one down by 0.4 eV (53%), and four up by 8 to 14%. Another learned potential led DFT to a barrier over 0.1 eV lower in 2 of 27 (by 4 to 5%), and to such a deeper minimum in 1 of 28 (by 7% of its binding). Cells about twice as large moved 10 barriers by 0.05 eV on average (1.5% of their mean, but 45% of the smallest), and their binding energies by up to 7%, though the cases that depend most on the k-mesh weren't among them. In 4 cases VASP, on the same structures, differed by up to 0.02 eV in the barrier (at most 8%) and up to 0.13 eV in the binding energy (29% of that one).", "definitions": "A minimum counts if the guest has pulled none of the sheet's atoms from its place and lies within 3.3 Å of the defect's axis, or else only where no other was found. A landing is the lowest such one that an atom dropped from that side relaxed into, which can lie within the sheet, or at which the proposed paths stopped at over 2.1 Å from the middle on that side, if the way from there has the same top. A barrier is the path's top over that landing, so it leaves out the energy to get away again afterwards. The binding energy is the free atom's and the empty sheet's, less that of the deepest minimum that counts, which needn't lie on the path. A height is over the sheet's middle plane, as that lies about the atom. The solid metal is bcc W.", "empty_sheet": {"cell": "Nb16S31", "unstrained_lattice_constant_A": 3.332, "faces_are_alike": false, "widest_straight_channel_radius_to_the_nuclei_A": 1.91, "cell_moment_muB": {"rev-vdW-DF2": 0.0, "r²SCAN+rVV10": 0.02, "RPBE": 0.0}, "work_function_of_the_upper_face_eV": 6.08, "about": "This is the lowest form that was found from starts near the plain cut. One whose atoms have hopped to other sites could be lower.", "largest_move_as_the_opening_relaxed_A": 0.56}, "free_atom_moment_muB": {"rev-vdW-DF2": 6.0, "r²SCAN+rVV10": 6.0, "RPBE": 6.0}, "outcome": "A trap lies on the path, out of which the atom has to climb about 1.5 eV in rev-vdW-DF2, more than the barrier from above. On the way from below the atom meets a trap, out of which it has to climb about 1.5 eV in rev-vdW-DF2, more than the barrier from that side.", "energies": {"barrier_from_above_eV": {"rev-vdW-DF2": 1.17, "r²SCAN+rVV10": 1.23, "RPBE": 1.01}, "barrier_from_below_eV": {"rev-vdW-DF2": 1.23, "r²SCAN+rVV10": 1.26, "RPBE": 1.08}, "binding_energy_eV": {"rev-vdW-DF2": 6.56, "r²SCAN+rVV10": 5.98, "RPBE": 5.38}, "top_over_the_free_atom_eV": {"rev-vdW-DF2": -5.12, "r²SCAN+rVV10": -4.41, "RPBE": -4.2}, "top_over_the_deepest_minimum_eV": {"rev-vdW-DF2": 1.44, "r²SCAN+rVV10": 1.57, "RPBE": 1.18}, "deepest_minimum_over_the_solid_metal_eV": {"rev-vdW-DF2": 2.18}, "top_over_the_solid_metal_eV": {"rev-vdW-DF2": 3.62}}, "landing_from_above": {"height_A": 1.85, "nearest_neighbours_A": {"S": [2.33, 2.47, 2.77], "Nb": [2.5, 2.67, 3.34, 3.42]}, "guest_hirshfeld_moment_muB": 0.0, "guest_bader_charge_e": 0.42, "largest_move_of_a_sheet_atom_A": 0.86, "cell_moment_muB": {"rev-vdW-DF2": 0.0, "r²SCAN+rVV10": 0.15, "RPBE": 0.02}, "work_function_of_the_upper_face_eV": 5.8}, "landing_from_below": {"nearest_neighbours_A": {"S": [2.27, 2.27, 2.37], "Nb": [2.42, 3.08, 3.1]}, "guest_hirshfeld_moment_muB": 0.0, "guest_bader_charge_e": 0.85, "sheet_bonds_opened": ["Nb–S from 2.42 to 3.79 Å", "Nb–S from 2.42 to 3.79 Å"], "largest_move_of_a_sheet_atom_A": 1.09, "cell_moment_muB": {"rev-vdW-DF2": 0.0, "r²SCAN+rVV10": 0.37, "RPBE": 0.0}, "work_function_of_the_upper_face_eV": 5.83}, "deepest_minimum": {"height_A": 1.26, "nearest_neighbours_A": {"S": [2.38, 2.46, 2.48, 2.67], "Nb": [2.56, 2.71, 3.13, 3.22]}, "guest_hirshfeld_moment_muB": 0.17, "guest_bader_charge_e": 0.67, "largest_move_of_a_sheet_atom_A": 0.76, "cell_moment_muB": {"rev-vdW-DF2": 0.35, "r²SCAN+rVV10": 0.26, "RPBE": 0.22}, "work_function_of_the_upper_face_eV": 5.84}, "top_of_the_path": {"height_A": -0.89, "nearest_neighbours_A": {"S": [2.29, 2.3, 2.35, 2.4], "Nb": [2.68, 2.97, 3.0, 3.16]}, "guest_hirshfeld_moment_muB": 0.0, "guest_bader_charge_e": 1.02, "sheet_bonds_opened": ["Nb–S from 2.38 to 3.26 Å", "Nb–S from 2.43 to 3.85 Å", "Nb–S from 2.49 to 4.46 Å", "Nb–S from 2.50 to 4.40 Å"], "sheet_bonds_made": ["Nb–S from 3.93 to 2.43 Å"], "largest_move_of_a_sheet_atom_A": 2.03, "cell_moment_muB": {"rev-vdW-DF2": 0.0, "r²SCAN+rVV10": 1.15, "RPBE": 0.0}, "work_function_of_the_upper_face_eV": 5.72, "energy_of_bending_the_sheet_alone_eV": 4.0}, "lower_minimum_with_an_atom_of_the_sheet_out_of_its_place": {"under_the_deepest_that_counts_eV": 0.86, "height_A": -0.32, "from_the_axis_A": 1.84, "nearest_neighbours_A": {"S": [2.35, 2.36, 2.4, 2.42, 2.44], "Nb": [2.7, 3.0, 3.09, 3.31, 3.34]}, "sheet_bonds_opened": ["Nb–S from 2.38 to 4.87 Å", "Nb–S from 2.43 to 3.69 Å", "Nb–S from 2.42 to 4.19 Å", "Nb–S from 2.50 to 5.82 Å", "Nb–S from 2.48 to 4.17 Å"], "sheet_bonds_made": ["Nb–S from 5.15 to 2.84 Å", "Nb–S from 3.96 to 2.40 Å", "Nb–S from 5.58 to 2.50 Å", "Nb–S from 4.30 to 2.47 Å"]}, "path": {"about": "From above to below, in rev-vdW-DF2, without the finer mesh. Energies count from the landing from above, and the images' include the smearing's entropy.", "steps": [{"minimum_eV": 0.0, "height_A": 1.85, "nearest_neighbours_A": {"S": [2.33, 2.47, 2.77], "Nb": [2.5, 2.67, 3.34, 3.42]}}, {"hop": "climbed", "top_eV": 0.33, "images_height_A": [1.85, 1.88, 1.83, 1.55, 1.26], "images_eV": [0.0, 0.04, 0.03, 0.33, -0.24], "images_cell_moment_muB": [0.0, 0.0, 0.0, 0.0, 0.3]}, {"minimum_eV": -0.24, "height_A": 1.26, "nearest_neighbours_A": {"S": [2.38, 2.46, 2.48, 2.67], "Nb": [2.56, 2.71, 3.13, 3.22]}}, {"hop": "climbed", "top_eV": 0.94, "images_height_A": [1.26, 1.27, 1.25, 0.86, 0.74, 0.36, 0.41], "images_eV": [-0.24, 0.4, 0.96, 0.41, 0.3, -0.02, -0.14], "images_cell_moment_muB": [0.1, 0.0, 0.2, 0.0, 0.0, 0.0, 0.0]}, {"minimum_eV": -0.16, "height_A": 0.41, "nearest_neighbours_A": {"S": [2.33, 2.34, 2.35, 2.38], "Nb": [2.63, 3.08, 3.29, 3.33]}}, {"hop": "climbed", "top_eV": 1.21, "images_height_A": [0.41, -0.12, -0.39, -0.25, -0.89, -1.02, -1.17, -1.16, -1.23], "images_eV": [-0.14, 0.54, 0.58, 0.84, 1.23, 1.02, 1.0, 0.08, 0.4], "images_cell_moment_muB": [0, 0, 0, 0, 0, 0, 0, 0, 0], "its_dips_relaxed": [{"minimum_eV": 0.06, "height_A": -1.16, "nearest_neighbours_A": {"S": [2.3, 2.35, 2.38, 2.56], "Nb": [2.56, 2.93, 3.04]}}]}, {"minimum_eV": 0.41, "height_A": -1.23, "nearest_neighbours_A": {"S": [2.32, 2.33, 2.44, 2.51, 2.56], "Nb": [2.57, 2.77, 3.23, 3.27]}}, {"hop": "climbed", "top_eV": 1.03, "images_height_A": [-1.23, -1.59, -1.96, -2.05, -2.08], "images_eV": [0.4, 1.04, 0.54, 0.29, 0.15], "images_cell_moment_muB": [0, 0, 0, 0, 0]}, {"minimum_eV": 0.13, "height_A": -2.08, "nearest_neighbours_A": {"S": [2.23, 2.27, 2.27], "Nb": [2.8, 2.8, 2.97]}}, {"hop": "climbed", "top_eV": 0.25, "images_height_A": [-2.08, -2.04, -1.77, -1.53, -1.34], "images_eV": [0.15, 0.21, 0.26, 0.04, -0.24], "images_cell_moment_muB": [0, 0, 0, 0, 0]}, {"minimum_eV": -0.24, "height_A": -1.34, "nearest_neighbours_A": {"S": [2.37, 2.46, 2.47, 2.68], "Nb": [2.56, 2.71, 3.15, 3.21]}}, {"hop": "climbed", "top_eV": 0.48, "images_height_A": [-1.34, -1.27, -0.78, -1.63, -1.78, -1.64], "images_eV": [-0.24, 0.49, 0.18, 0.06, -0.01, -0.01], "images_cell_moment_muB": [0, 0, 0, 0, 0, 0]}, {"minimum_eV": -0.04, "nearest_neighbours_A": {"S": [2.27, 2.27, 2.37], "Nb": [2.42, 3.08, 3.1]}}], "crosses_this_far_from_the_axis_A": 2.1, "higher_paths_tops_eV": [1.26, 1.42]}, "structures": {"about": "Cartesian positions in Å, from rev-vdW-DF2, of the guest and of 24 of the sheet's atoms about its way.", "cell": [[13.329, 0.0, 0.0], [-6.664, 11.543, 0.0], [0.0, 0.0, 17.0]], "empty": ["Nb -1.89 1.09 -0.05", "S 0.00 0.00 -1.00", "Nb -3.37 3.80 0.00", "S -1.65 2.89 1.57", "S -1.70 2.93 -1.62", "Nb 0.01 -2.19 -0.06", "S 1.67 -2.87 1.56", "S 1.69 -2.93 -1.63", "Nb 1.90 1.09 -0.06", "S 3.32 -0.01 1.56", "S 3.38 0.00 -1.63", "Nb 0.00 3.83 -0.02", "S 1.65 2.88 1.57", "S 1.69 2.93 -1.63", "Nb 3.33 -1.92 -0.03", "S -4.97 -2.87 1.56", "S -4.99 -2.88 -1.57", "Nb -4.98 1.02 0.00", "S -3.33 -0.01 1.57", "S -3.38 0.00 -1.62", "Nb -1.61 -4.82 0.00", "Nb -3.31 -1.92 -0.02", "S -1.67 -2.87 1.57", "S -1.69 -2.93 -1.63"], "landing_from_above": ["W -1.07 -0.20 1.69", "Nb -1.69 0.92 -0.45", "S 0.06 0.01 -1.86", "Nb -3.28 3.77 0.04", "S -1.51 2.52 1.50", "S -1.65 3.04 -1.70", "Nb 0.01 -1.80 -0.15", "S 1.62 -2.76 1.53", "S 1.71 -2.93 -1.60", "Nb 1.62 0.92 -0.09", "S 3.24 0.01 1.52", "S 3.35 0.05 -1.59", "Nb 0.02 3.78 -0.04", "S 1.63 2.79 1.55", "S 1.71 2.90 -1.58", "Nb 3.31 -1.89 -0.05", "S -4.99 -2.87 1.60", "S -5.00 -2.93 -1.53", "Nb -5.05 0.99 -0.04", "S -3.39 0.01 1.56", "S -3.47 -0.08 -1.71", "Nb -1.69 -4.76 0.12", "Nb -3.36 -1.94 0.00", "S -1.58 -2.61 1.68", "S -1.67 -2.89 -1.53"], "landing_from_below": ["W -2.17 1.24 -1.33", "Nb -1.66 0.94 1.01", "S -0.15 0.08 -0.92", "Nb -3.30 3.83 -0.05", "S -1.63 3.15 1.74", "S -1.56 3.35 -1.91", "Nb -0.03 -2.18 -0.05", "S 1.66 -2.86 1.55", "S 1.67 -2.90 -1.63", "Nb 1.86 1.13 -0.05", "S 3.31 -0.01 1.54", "S 3.34 0.00 -1.63", "Nb 0.01 3.89 -0.04", "S 1.65 2.90 1.58", "S 1.69 2.93 -1.64", "Nb 3.31 -1.91 -0.05", "S -5.00 -2.91 1.54", "S -5.02 -2.96 -1.57", "Nb -4.96 0.94 -0.05", "S -3.56 -0.18 1.75", "S -3.69 -0.33 -1.92", "Nb -1.61 -4.81 -0.03", "Nb -3.37 -1.95 -0.04", "S -1.68 -2.86 1.58", "S -1.69 -2.92 -1.64"], "deepest_minimum": ["W -0.60 -0.80 1.13", "Nb -1.90 1.08 -0.33", "S 0.10 -0.02 -1.10", "Nb -3.36 3.89 -0.03", "S -1.67 2.86 1.47", "S -1.61 3.07 -1.68", "Nb -0.12 -2.45 -0.76", "S 1.40 -2.56 1.36", "S 1.96 -2.92 -1.80", "Nb 1.79 1.03 0.27", "S 3.36 -0.04 1.74", "S 3.35 0.06 -1.43", "Nb 0.00 3.91 0.03", "S 1.59 2.94 1.71", "S 1.68 2.84 -1.43", "Nb 3.37 -1.89 0.03", "S -4.91 -2.86 1.56", "S -5.08 -2.89 -1.55", "Nb -4.94 0.96 0.07", "S -2.93 -0.09 1.61", "S -3.46 -0.02 -1.71", "Nb -1.69 -4.92 -0.09", "Nb -3.35 -1.93 -0.11", "S -1.65 -2.92 1.36", "S -2.00 -3.11 -1.95"], "top_of_the_path": ["W -2.46 -0.55 -0.79", "Nb -2.54 2.33 -1.52", "S -0.37 0.25 -0.27", "Nb -3.68 4.01 0.60", "S -1.68 2.78 0.71", "S -0.92 3.20 -2.81", "Nb 0.12 -2.08 0.17", "S 1.75 -2.86 1.72", "S 1.63 -2.92 -1.49", "Nb 1.88 0.93 -0.19", "S 3.33 0.03 1.53", "S 3.44 -0.08 -1.67", "Nb 0.15 3.84 -0.51", "S 1.57 2.81 1.32", "S 1.92 2.79 -1.82", "Nb 3.33 -1.92 0.02", "S -5.31 -3.13 1.90", "S -4.82 -2.82 -1.23", "Nb -5.03 0.87 -0.15", "S -3.34 -0.12 1.35", "S -3.75 0.39 -2.44", "Nb -1.63 -4.93 0.17", "Nb -3.30 -2.49 0.86", "S -1.36 -3.11 2.00", "S -1.75 -2.79 -1.25"]}, "run_times": ["relaxation with rev-vdW-DF2 in our DFT code (3 atoms): 11 s on 8 vCPUs (AMD EPYC).", "starting structures, relaxed by the learned potential PET-MAD-S 1.6 (47 atoms): 49 s on 4 vCPUs (AMD EPYC).", "rev-vdW-DF2 relaxations in our DFT code, with searches for lower electronic states, 35 runs (47 to 48 atoms): 53 to 440 s each on 16 vCPUs (AMD EPYC, Intel Xeon).", "a search for resting places and paths, by the learned potential PET-MAD-S 1.6 (48 atoms): 1,719 s on 8 vCPUs (AMD EPYC).", "rev-vdW-DF2 climbing elastic band in our DFT code, with a search for lower electronic states at its top, 13 runs (48 atoms): 208 to 1,120 s each on 16 vCPUs (AMD EPYC, Intel Xeon).", "single points in our DFT code, with searches for lower electronic states, by rev-vdW-DF2, r²SCAN+rVV10, RPBE, 8 runs (1 to 48 atoms): 26 to 1,533 s each on 16 vCPUs (AMD EPYC, Intel Xeon).", "single points in our DFT code, with searches for lower electronic states, by rev-vdW-DF2 (47 atoms): 77 s on 16 vCPUs (AMD EPYC).", "rev-vdW-DF2 relaxation of the solid metal in our DFT code (1 atoms): 9 s on 8 vCPUs (AMD EPYC)."]}